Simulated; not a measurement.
{"formula": "CsCaTiBr6", "space_group": "C2", "property": "effective masses", "method": {"name": "r²SCAN+U+rVV10 without spin–orbit coupling or phonons, as the bare bands' conductivity masses, averaged over each edge's carriers at 300 K", "program": "The DFT code and BoltzTraP2 26.3.1"}, "notes": ["A carrier's mass is the harmonic mean over directions.", "The distance to the next band is the least at one k-point, among the states within 0.1 eV of the edge.", "A density-of-states mass is that of one band with both spins which would hold as many carriers.", "The moments are held in their order, which a real crystal may have lost at 300 K. Another order, even of nearly the same energy, can halve or double a heavy mass.", "These masses can depend strongly on the U, and with the same U two codes differed by a quarter in one of our tests. Real carriers in such a crystal may hop as small polarons, which are left out.", "Coordinates of k are in the reciprocal axes of the conventional cell.", "The remaining notes are on the crystal's structure and ground state.", "The crystal's structure is within 0.1 Å of space group P312.", "In our tests on five chlorides and bromides, the gap in r²SCAN with a U was up to 1.5 eV too narrow.", "r²SCAN+U+rVV10 can choose the wrong magnetic order, or give one to a crystal that really has none.", "A U can give moments to a compound with one d electron that really has none, as it does the metal SrVO₃, and VO₂, whose ions really pair.", "With a U, an order of the d orbitals can distort a crystal far more than it really does."], "caution": "Some of these results are doubtful; see the notes after them.", "structure": {"cell": {"a": 7.116, "b": 12.206, "c": 7.987, "beta": 90.39}, "sites": [["Cs", "2a", 0, 0, 0], ["Ca", "2b", 0, 0.6682, 0.5], ["Ti", "2b", 0, 0.3324, 0.5], ["Br", "4c", 0.1369, 0.4863, 0.6924], ["Br", "4c", 0.1623, 0.1903, 0.6933], ["Br", "4c", 0.2033, 0.8263, 0.6932]], "relaxed_in": "r²SCAN+U+rVV10 (U = 1.4 eV on Ti)", "starting_structure": "a calculated one from the Alexandria database"}, "values": {"electron_mass_mₑ": 16, "electron_masses_by_direction_mₑ": {"at 2° from the normal to the bc plane": 8.9, "along b": 24, "at 2° from c": 34}, "electron_density_of_states_mass_mₑ": 5.4, "effective_density_of_conduction_states_at_300_K_per_cm3": 3.2e+20, "conduction_bottom_at": "zone-boundary point k = (0, 1, 0)", "distance_to_the_next_conduction_band_of_its_spin_eV": 0.06, "distance_to_the_conduction_bottom_of_the_other_spin_eV": 0.68, "hole_mass_mₑ": 8.9, "hole_masses_by_direction_mₑ": {"at 9° from a": 5.2, "along b": 11, "at 9° from the normal to the ab plane": 18}, "hole_density_of_states_mass_mₑ": 3.9, "effective_density_of_valence_states_at_300_K_per_cm3": 1.9e+20, "valence_top_at": "zone-boundary point k = (0, 1, 0)", "distance_to_the_next_valence_band_of_its_spin_eV": 1.13, "distance_to_the_valence_top_of_the_other_spin_eV": 1.18}, "ground_state": {"method": "r²SCAN+U+rVV10", "program": "dft", "energy_above_hull_meV_per_atom": 55, "magnetic_order": "ferromagnetic", "kind_of_order_is_decided_in_this_method": false}, "notes_on_the_results": {"notes": ["The remaining notes are on the crystal's structure and ground state.", "The crystal's relaxation began in space group P312 with 9 atoms in the primitive cell, and didn't keep that symmetry.", "The magnetic order is undecided, since the lowest states are too close to rank with confidence. The spins lie 7.1 Å or more apart and hardly couple, so they would be paramagnetic at all but the lowest temperatures."], "on_the_method": {"known_error": "We have no test on magnets or on bands as narrow as its electrons' and holes', whose masses depend strongly on the functional and the U, and whose real carriers often hop as small polarons."}}, "run_times": {"this_property": ["r²SCAN+U+rVV10 single point with band energies, 4 runs (9 atoms, 108 k-points, spin-polarised): from 25 s (bands at 48 k-points) to 86 s (bands at 320 k-points) on 16 vCPUs (Intel Xeon), summing to 4.0 min.", "BoltzTraP2, band interpolation and Boltzmann transport (9 atoms, 3 bands, 135 irreducible k-points): 3 s on 4 vCPUs (Intel Xeon).", "Together these used 65 vCPU-minutes."]}}